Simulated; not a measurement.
{"formula": "KPrF4", "space_group": "Pnma", "property": "band gap under pressure", "method": {"name": "r²SCAN, from cells of slightly less and more volume with the shape and atoms relaxed, at 0 K", "program": "our DFT code", "known_error": "In our tests of r²SCAN on nine mostly stiff crystals without moments, the gap's dE/d ln V was on average 1.0 eV from the measured one and its dE/dP 7 meV per GPa, though a soft crystal's error per GPa can be many times that; none of those tests used our PAW files with 4f in the core."}, "notes": ["The remaining notes are on the crystal's structure and ground state.", "Pr is calculated as trivalent, with its 4f electrons held in the core, so their moment and levels are left out. Its PAW file is pslibrary's, regenerated with an added f projector that was set by agreement with VASP.", "Pr's filled 4f level can really lie above the anions' bands, and narrow the gap greatly.", "The gap in r²SCAN is usually too narrow, unless a real 4f level lies inside it."], "caution": "Some of these results are doubtful; see the notes after them.", "values": {"gap_slope_with_pressure_meV_per_GPa": null, "gap_slope_with_log_volume_eV": null, "least_direct_gap_slope_with_log_volume_eV": null, "hydrostatic_bulk_modulus_GPa": 61.7}, "structure": {"cell": {"a": 6.257, "b": 3.78, "c": 15.594}, "sites": [["K", "4c", 0.2213, 0.25, 0.203], ["Pr", "4c", 0.2517, 0.25, 0.9386], ["F", "4c", 0.0053, 0.25, 0.0593], ["F", "4c", 0.0886, 0.25, 0.8045], ["F", "4c", 0.1014, 0.25, 0.3646], ["F", "4c", 0.1373, 0.25, 0.5365]], "relaxed_in": "r²SCAN", "starting_structure": "a measured one from the Crystallography Open Database"}, "ground_state": {"method": "r²SCAN", "program": "our DFT code", "energy_above_hull_meV_per_atom": 0, "band_gap_eV": 8.1, "magnetic_order_without_4f_moments": "none"}, "notes_on_the_results": {"notes": ["With 2% less and more volume (steps of 0.02 in ln V), and the shape and atoms relaxed, the pressure changes by +1.29 and −1.17 GPa, which is a bulk modulus of 61.7 GPa. Each 1% of volume changes a by 0.24%, b by 0.22% and c by 0.53%.", "The r²SCAN gap changes by +89 meV when squeezed and by −131 meV when stretched. Those make no single slope. The squeezed side alone gives a dE/d ln V of −4.45 eV and the stretched side −6.57, and neither counts as a result.", "The least direct gap changes by +83 meV when squeezed and by −129 meV when stretched. Those make no single slope. The squeezed side alone gives a dE/d ln V of −4.17 eV and the stretched side −6.45, and neither counts as a result.", "The remaining notes are on the crystal's structure and ground state.", "Learned potentials relaxed some other structures of this formula and put them higher, and DFT didn't calculate them, so one may still be lower."]}, "run_times": {"this_property": ["Our DFT code, r²SCAN relaxation in a fixed cell, 6 runs (24 atoms, 100 k-points): from 13 s (1 step) to 30 s (5 steps) on 16 vCPUs (AMD EPYC), summing to 1.9 min.", "Our DFT code, r²SCAN single point with band energies, 3 runs (24 atoms, 24 k-points, bands at 37 k-points): 11 to 12 s each on 16 vCPUs (AMD EPYC), summing to 34 s.", "Together these used 39 vCPU-minutes."]}}